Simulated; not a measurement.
{"formula": "Ag3Zn4Al2", "space_group": "C2/m", "property": "optical response and colour of a metal", "method": {"name": "r²SCAN", "program": "dft", "known_error": "In our tests on 21 metals, its reflectance near 633 nm missed the measured one by 4 percentage points in the median, but by 19 to 28 in copper, TiN and AuAl₂, and in an earlier test by 38 in VN."}, "notes": ["The spectrum is that of independent particles, without local fields or spin–orbit coupling. The free electrons' damping isn't calculated, but taken as 0.1 eV. The transitions between bands are smeared by 0.1 eV, and their lifetimes, which would smooth peaks and dips, are left out.", "A reflectance is a flat surface's at normal incidence, and the colour is that of its mirror reflection in daylight. They and ε are means over polarisations. The film is free-standing and has that mean ε, and the sunlight is AM1.5G. The sphere is far smaller than the wavelength, and a value for a range is a mean over photon energy.", "r²SCAN puts the filled d bands of Ag too high, so any transitions from them begin too low, in a true metal by some tenths of an eV.", "The lowest plasmon is taken as the first energy at which ε₁ rises through zero with an ε₂ under 2, or under 5 if that zero is sharp. The strongest peak of energy loss can lie far higher. Over 8 eV ε₁ often grazes zero, so the plasmon can be many eV wide, and another zero could have counted. Its energy hasn't been tested against measurement."], "structure": {"cell": {"a": 12.188, "b": 3.836, "c": 6.463, "beta": 112.3}, "sites": [["Ag", "2a", 0, 0, 0], ["Ag", "4i", 0.1179, 0, 0.6722], ["Zn", "4i", 0.2211, 0, 0.3392], ["Zn", "4i", 0.4422, 0, 0.6608], ["Al", "4i", 0.3365, 0, 0.9966]], "relaxed_in": "r²SCAN", "starting_structure": "a calculated one from the Alexandria database"}, "values": {"unscreened_plasma_energy_of_free_electrons_eV": 7.97, "least_unscreened_plasma_energy_over_polarisations_eV": 6.52, "polarisation_of_plasmon_and_onset": "in the direction in which the crystal conducts best", "lowest_plasmon_eV": 11.62, "interband_onset_eV": null, "reflectance_percent": {"450 nm": 73, "550 nm": 78, "633 nm": 79, "650 nm": 79}, "permittivity_at_633_nm": {"ε1": -21, "ε2": 18}, "interband_ε2": {"0.5 eV": 105, "0.75 eV": 68, "1 eV": 44, "1.25 eV": 30, "1.5 eV": 22, "2 eV": 17, "3 eV": 11, "5 eV": 2.6}, "plasmonic_quality_−ε1/ε2_at_633_nm": 1.2, "colour_CIELAB": {"L*": 91, "a*": -1, "b*": 4, "C*": 4}, "sunlight_absorbed_by_an_opaque_piece_percent": 19, "daylight_through_a_10_nm_film_percent": 21, "width_of_hyperbolic_range_eV": 0.0, "absorption_of_a_small_sphere_in_water_um2_per_um3": {"400 to 700 nm": 11, "700 to 1350 nm": 2.0}, "mean_interband_ε2_from_800_to_2500_nm": 50}, "ground_state": {"method": "r²SCAN", "program": "dft", "energy_above_hull_meV_per_atom": 53, "magnetic_order": "none"}, "notes_on_the_results": {"notes": ["The free electrons' plasma energy is 7.97 eV (8.7 at 13° from c, 8.5 along b and 6.5 at 35° from a). The plasmon is given for light polarised in the direction in which the crystal conducts best. With the transitions between bands, the lowest plasmon lies at 11.62 eV, where that polarisation's ε₁ rises through zero and ε₂, with the free electrons' part, is 1.2.", "For light polarised in the direction in which the crystal conducts best, the ε₂ of the transitions between bands is already over 1 at 0.3 eV, the lowest energy that is looked at, so no onset is given. A clear window, in which it stays under 1 just above the plasmon, is looked for only where the plasmon lies under 5 eV.", "At 633 nm, by axis, ε is −29 + 8.9i at 22° from c, −25 + 17i along b and −9.0 + 27i at 45° from a. Depending on the polarisation, the reflectance runs from 65 to 90%, a contrast of 25 points.", "The absorption of a small sphere of it in water has no strong, clear peak between 0.5 and 5 eV, but rises to 173 μm² per μm³ by 5 eV. The sphere's plasmon needs ε₁ near −3.5 and a small ε₂."]}, "run_times": {"this_property": ["r²SCAN single point with independent-particle optics (9 atoms, 432 k-points, 216-point k-mesh for the optics, 101 bands, k·p interpolation between the k-points): 2.1 min on 4 vCPUs (AMD EPYC)."]}}